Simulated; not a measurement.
{"formula": "Zr3NiIr2GaAl2", "space_group": "Amm2", "property": "relaxed structure and formation energy", "method": {"name": "r²SCAN", "program": "dft", "known_error": "On alloys and other crystals with few anions or none in our tests, it missed measured formation enthalpies by 0.05 eV per atom and volumes by 1.5% on average. Its competing phases and elements may have used any of our builds. Put on one zero, their energies agreed within 0.13 meV per atom in nine of ten, but about one magnetic run in fifty ended in another state."}, "notes": ["A learned potential took the relaxation's first steps, and DFT finished it. No distortion of lower symmetry was looked for, except any that an order of spins or orbitals brings, so the crystal may be unstable against one.", "The values with spin–orbit coupling rest on a further run, with no atom moved. All the others leave it out.", "The hull is built from a list of measured and predicted phases of these elements, in the same method. Most of those were relaxed by a learned potential and then loosely by DFT, which in a few left the potential's cell as it was.", "In our tests the cohesive energies of 22 transition metals missed by 0.4 eV per atom on average, and a compound carries its elements' errors in proportion.", "The states at the Fermi level are averaged over about 0.1 eV.", "A label such as Zr1 counts that element's sites, in the structure's order.", "Our list of phases has no other structure of this formula, so none was compared."], "values": {"formation_energy_eV_per_atom": -0.894, "energy_above_hull_meV_per_atom": 19, "cohesive_energy_eV_per_atom": 6.0, "band_gap_eV": 0.0, "states_at_fermi_level_per_eV_per_atom": 0.41, "unenhanced_sommerfeld_coefficient_mJ_per_K2_per_mol_of_atoms": 0.96, "density_g_per_cm3": 9.25, "volume_Å3_per_atom": 16.76, "magnetic_order": "none", "formation_energy_with_spin_orbit_eV_per_atom": -0.893, "band_gap_with_spin_orbit_eV": 0.0, "states_at_fermi_level_with_spin_orbit_per_eV_per_atom": 0.41, "dimensions_of_bonding": 3, "is_polar": true, "nearest_neighbours_Å": {"Ni–Al": 2.46, "Ni–Ga": 2.48, "Ir–Al": 2.7, "Zr–Ir": 2.75}, "neighbours": {"Zr1": "4 Ir at 2.77 Å, 1 Ni at 2.89 Å, 2 Ga at 3.00 Å, 4 Al at 3.04 Å and 2 Zr at 3.46 Å", "Zr2": "4 Ir (2 at 2.75 and 2 at 2.78 Å), 1 Ni at 2.84 Å, 2 Ga at 3.02 Å, 4 Al (2 at 3.03 and 2 at 3.05 Å) and 2 Zr at 3.46 Å", "Ni": "4 Al at 2.46 Å, 2 Ga at 2.48 Å and 3 Zr (2 at 2.84 and 1 at 2.89 Å)", "Ir": "2 Al at 2.70 and 2.71 Å, 1 Ga at 2.74 Å and 6 Zr (2 at 2.75, 2 at 2.77 and 2 at 2.78 Å)", "Ga": "2 Ni at 2.48 Å (88° apart), 2 Ir at 2.74 Å and 6 Zr (2 at 3.00 and 4 at 3.02 Å)", "Al": "2 Ni at 2.46 Å, 2 Ir at 2.70 and 2.71 Å, 1 Al at 3.02 Å, 6 Zr (2 at 3.03, 2 at 3.04 and 2 at 3.05 Å) and 1 Ga at 3.07 Å"}, "shortest_distances_of_other_pairs_Å": {"Ni–Ni": 3.46, "Ir–Ir": 3.46, "Ga–Ga": 3.46}, "lowest_mixture_of_other_formulas": [{"formula": "ZrIrAl", "space_group": "Pnma", "share_of_atoms": 0.667, "formation_energy_eV_per_atom": -1.024, "structure_is_from": "Alexandria"}, {"formula": "ZrNiGa", "space_group": "P-62m", "share_of_atoms": 0.333, "formation_energy_eV_per_atom": -0.691, "structure_is_from": "the Materials Project"}], "energy_above_that_mixture_meV_per_atom": 19}, "structure": {"cell": {"a": 3.458, "b": 12.253, "c": 7.122}, "sites": [["Zr", "2a", 0, 0, 0], ["Zr", "4d", 0, 0.2002, 0.3921], ["Ni", "2a", 0, 0, 0.5944], ["Ir", "4e", 0.5, 0.1685, 0.0907], ["Ga", "2b", 0.5, 0, 0.3445], ["Al", "4e", 0.5, 0.1231, 0.7193]], "relaxed_in": "r²SCAN", "before_relaxation": {"source": "a calculated one from the Open Quantum Materials Database", "space_group": "Amm2", "cell": {"a": 3.487, "b": 12.334, "c": 7.14}, "sites": [["Zr", "2a", 0, 0, 0], ["Zr", "4d", 0, 0.2003, 0.3927], ["Ni", "2a", 0, 0, 0.597], ["Ir", "4e", 0.5, 0.1687, 0.091], ["Ga", "2b", 0.5, 0, 0.3441], ["Al", "4e", 0.5, 0.1239, 0.7205]]}}, "notes_on_the_results": {"notes": ["The formation energy is relative to ω-Zr (lower in r²SCAN than its usual form), ferromagnetic fcc Ni, fcc Ir, α-Ga and fcc Al.", "No lower state came from starting with parallel or opposed spins."]}, "run_times": {"relaxation_and_ground_state": ["The learned potential PET-OMat, first guess at the structure, which DFT may not use (9 atoms): 12 s on 4 vCPUs (AMD EPYC).", "r²SCAN single point, 7 runs (9 atoms): from 9 s (224 k-points, light settings) to 21 s (576 k-points) on 4 vCPUs (AMD EPYC), summing to 2.0 min.", "r²SCAN single point, 5 runs (spin-polarised, light settings): from 12 s (9 atoms, 224 k-points) to 18 s (18 atoms, 112 k-points) on 16 vCPUs (AMD EPYC), summing to 77 s.", "r²SCAN relaxation (9 atoms, 256 k-points, 7 steps): 16 s on 16 vCPUs (AMD EPYC).", "r²SCAN single point with band energies (9 atoms, 288 k-points, bands at 228 k-points): 15 s on 16 vCPUs (AMD EPYC).", "r²SCAN single point with density of states (9 atoms, 144 k-points, 1,152-point k-mesh for the density of states): 12 s on 16 vCPUs (AMD EPYC).", "r²SCAN+SOC single point with density of states (9 atoms, 144 k-points, 1,152-point k-mesh for the density of states): 33 s on 16 vCPUs (AMD EPYC).", "Together these used 49 vCPU-minutes."]}}